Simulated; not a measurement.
{"series": "Knocking F, kicked with any ligands of its own, off Mo(110), with half a layer of O in threefold hollows (2×1), along the normal, after a modification (added F)", "what_changes": "the coverage, and with it the site", "about": "These values are gathered from the members' own records, and the series may have further members that aren't given here. A pair of members is compared in the methods that have both. The methods disagree on it if two put it in opposite orders, each by more than any stated margin, and it's otherwise too close to tell if one is within that margin. Signs are counted likewise. A percentage is null where the mean size is within the margin. Agreement between methods doesn't show that they're right.", "quantities": [{"quantity": "the least kick that takes it off, in eV", "methods_and_checks": ["Molecular dynamics in r²SCAN in VASP, on few k-points, with each threshold found to within 3%. Where surfaces are compared, each has one site, chosen for its few bonds to the host, and beside a foreign atom if any is. It needn't be the easiest site. A group's atoms all get the same velocity, and the threshold for a recoil of just one of them could be quite different. A sample was searched again in other functionals. Three thresholds in r²SCAN were checked against electron-beam damage. A threshold's largest part is the energy to free an atom, which was checked by 24 elements' cohesive energies, without zero-point or spin–orbit terms. In r²SCAN those are a mean of 0.36 eV (6%) off, and the differences between elements 0.51 eV (25%), of which 94% have the right sign. The three thresholds meet the marks that were set beforehand, but those differences miss theirs, of 20%, so a comparison between elemental solids is rough."], "members": [{"member": "4 in the cell, or 3.6 per nm²: F from atom 52, with 3 bonds to Mo", "r²SCAN": 5.13}, {"member": "8 in the cell, or 7.2 per nm²: F from atom 53, with 3 bonds to Mo", "r²SCAN": 5.11}]}, {"quantity": "the frozen removal energy, in eV", "methods_and_checks": ["In VASP, on few k-points. The energy to take the kicked atoms far away with every atom frozen, theirs and the slab's, as single points on the r²SCAN structure. The slab and the free atoms are each neutral, and each the lowest that a few starting spins led to. The other methods start from r²SCAN's electronic states, and only rVV10 has long-range dispersion. Nothing relaxes, so it's more than a desorption energy. It can't be measured."], "members": [{"member": "4 in the cell, or 3.6 per nm²: F from atom 52, with 3 bonds to Mo", "r²SCAN": 4.95, "r²SCAN+rVV10": 5.06, "PBEsol": 5.26, "RPBE": 4.46}, {"member": "8 in the cell, or 7.2 per nm²: F from atom 53, with 3 bonds to Mo", "r²SCAN": 4.87, "r²SCAN+rVV10": 4.99, "PBEsol": 5.16, "RPBE": 4.32}], "agreement": {"margin": 0.1, "all methods": {"on_each_member's_sign": {"agree": 2, "disagree": 0}, "on_each_pair's_order": {"agree": 0, "disagree": 0, "too_close_to_tell": 1}}, "r²SCAN+rVV10 against r²SCAN": {"on_each_member's_sign": {"agree": 2, "disagree": 0}, "on_each_pair's_order": {"agree": 0, "disagree": 0, "too_close_to_tell": 1}, "mean_difference": 0.115, "mean_absolute_difference_as_percent_of_the_mean_size": 2.3, "mean_absolute_difference_in_changes_between_members_as_percent_of_their_mean_size": null}, "PBEsol against r²SCAN": {"on_each_member's_sign": {"agree": 2, "disagree": 0}, "on_each_pair's_order": {"agree": 0, "disagree": 0, "too_close_to_tell": 1}, "mean_difference": 0.3, "mean_absolute_difference_as_percent_of_the_mean_size": 6.1, "mean_absolute_difference_in_changes_between_members_as_percent_of_their_mean_size": null}, "RPBE against r²SCAN": {"on_each_member's_sign": {"agree": 2, "disagree": 0}, "on_each_pair's_order": {"agree": 0, "disagree": 0, "too_close_to_tell": 1}, "mean_difference": -0.52, "mean_absolute_difference_as_percent_of_the_mean_size": 10.6, "mean_absolute_difference_in_changes_between_members_as_percent_of_their_mean_size": null}}}]}